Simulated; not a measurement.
{"material": "TaB₂ on α-Ga₂O₃(0001)", "family": "contacts to zinc oxide and gallium oxide", "design": {"semiconductor": "alpha-Ga2O3", "face": "(0001)", "contact": "TaB2"}, "name": "TaB₂ on α-Ga₂O₃(0001)", "semiconductor": "alpha-Ga2O3", "semiconductor_face": "(0001)", "contact": "TaB2", "contact_structure": "AlB₂ type", "contact_space_group": "P6/mmm", "spin": "none, so any magnetic order is left out", "terminating_element": null, "segregated_element": null, "method": "Periodic cells of alternating semiconductor and contact, each with two interfaces and its own orientation of the contact, which takes the strain. The learned potential PET-MAD chose each cell's endings and arrangement. Our DFT code then relaxed all but the semiconductor's middle in r²SCAN (PAW, 480 eV). A barrier joins r²SCAN's Fermi level to the bulk's HSE06 band edges through the electrostatic potential in that middle, with spin–orbit coupling in the valence edge. It and the interface energy are means of the cell's two interfaces. The interface energy is against the bulk semiconductor and the strained contact, whose strain energy is the learned potential's, at the chemical potentials given, which are in the middle of any range that is left free, and against the pure element for any added atoms. That with no reservoir has each cell at the potentials that favour it least, of those that the two crystals allow. A relaxation has settled once its forces are under 0.12 eV/Å and the next step promises under 0.03 eV, or once they are under 0.35 eV/Å and two steps have gained under 0.03 eV.", "check_against_measurements": {"summary": "This method failed its comparison with measurements on such contacts. Against published electron barriers of 28 contacts on ZnO and β-Ga₂O₃, it was 0.57 eV off (root mean square), and 0.28 eV too low on average. The difference between two contacts was 0.75 eV off, which is worse than the 0.25 eV of predicting none, as it makes barriers vary with the metal far more than measured ones do. Compounds and interface energies are unchecked. That comparison came before the search was made to favour stoichiometric faces, and a rerun of most of its cases was still worse than predicting none. The calculated gaps of ZnO and β-Ga₂O₃ are only 2.50 and 4.19 eV, against a measured 3.35 (as quoted in Allen's thesis, University of Canterbury, 2008) and 4.88 (as quoted by Mock et al., Physical Review B 96, 245205, 2017), so hole barriers are probably too low. So these values are this method's, and aren't known to be a real contact's.", "properties": {}}, "notes": ["every interface is clean and at 0 K; the search lets the outer 3 to 4 Å of each crystal mix, which for a reactive metal can take up most or all of the contact, as that may be only 11 Å thick", "the search is short and can miss the lowest arrangement, and the barriers have no image lowering or band bending", "the k-mesh is shifted to leave out the zone's centre, so states at a band's very edge aren't sampled; a negative barrier means that the Fermi level lies in the band, and its size is rough", "VASP supplied the band edges' small steps from the k-mesh to the true extrema, and the spin–orbit shift", "in choosing the cells, any more or less O than a stoichiometric face has was priced at whichever end of the semiconductor's range of chemical potentials favours it least"], "caution": "Some of these results are doubtful; see the notes after them.", "electron_barrier_eV": 0.64, "hole_barrier_eV": 3.98, "hse06_band_gap_eV": 4.62, "interface_energy_J_per_m2": 0.78, "interface_energy_with_no_reservoir_J_per_m2": 1.99, "values_are": "means over the cells", "cells_without_a_result": 0, "barrier_standard_error_eV": 0.34, "barrier_standard_error_is": "from these cells' scatter", "chemical_potentials_against_the_elements_eV": {"Ga": -2.59, "O": -1.72, "Ta": -1.02, "B": -0.51}, "cells": [{"contact_face": "(10-11)", "contact_strains_percent": [1.5, -3.2], "area_angstrom2": 64.5, "formula": "B60Ga59O90Ta31", "electron_barrier_eV": 0.85, "hole_barrier_eV": 3.77, "interface_energy_J_per_m2": 1.53, "rough_electron_barriers_at_the_semiconductors_upper_and_lower_faces_from_the_field_in_its_middle_eV": [1.07, 0.63], "k_mesh": [4, 4, 1], "largest_force_eV_per_angstrom": 0.067, "relaxation_settled": true, "thickest_mixed_layer_angstrom": 0.0, "contact_atoms": 91, "contact_atoms_over_3.6_angstrom_from_the_semiconductors": 60, "structure_from_the_learned_potential": {"lattice_angstrom": [[0.0, 8.633, 0.0], [-7.476, -4.317, 0.0], [-2.196, 0.658, 36.71]], "species": ["B", "B", "B", "B", "B", "Ta", "Ta", "Ta", "Ta", "Ta", "B", "B", "B", "B", "B", "B", "B", "B", "B", "B", "Ta", "Ta", "Ta", "Ta", "Ta", "B", "B", "B", "B", "Ta", "O", "O", "Ga", "Ga", "O", "O", "O", "O", "O", "O", "O", "Ga", "Ga", "Ga", "Ga", "Ga", "Ga", "O", "O", "O", "O", "O", "O", "O", "O", "O", "Ga", "Ga", "Ga", "Ga", "Ga", "Ga", "O", "O", "O", "O", "O", "O", "O", "O", "O", "Ga", "Ga", "Ga", "Ga", "Ga", "Ga", "O", "O", "O", "O", "O", "O", "O", "O", "O", "Ga", "Ga", "Ga", "Ga", "Ga", "Ga", "O", "O", "O", "O", "O", "O", "O", "O", "O", "Ga", "Ga", "Ga", "Ga", "Ga", "Ga", "O", "O", "O", "O", "O", "O", "O", "O", "O", "Ga", "Ga", "Ga", "Ga", "Ga", "Ga", "O", "O", "O", "O", "O", "O", "O", "O", "O", "Ga", "Ga", "Ga", "Ga", "Ga", "Ga", "O", "O", "O", "O", "O", "O", "O", "O", "O", "Ga", "Ga", "Ga", "Ga", "Ga", "Ga", "O", "O", "O", "O", "O", "O", "O", "O", "O", "Ga", "Ga", "Ga", "Ga", "Ga", "Ga", "O", "O", "O", "O", "O", "O", "O", "O", "Ga", "Ga", "Ga", "O", "B", "B", "B", "B", "B", "B", "Ta", "Ta", "Ta", "Ta", "B", "B", "Ta", "B", "B", "B", "B", "B", "B", "B", "B", "Ta", "Ta", "Ta", "Ta", "Ta", "B", "B", "B", "B", "B", "B", "B", "B", "B", "B", "Ta", "Ta", "Ta", "Ta", "Ta", "B", "B", "B", "B", "B", "B", "B", "B", "B", "B", "Ta", "Ta", "Ta", "Ta", "Ta", "B", "B", "B", "B", "B"], "cartesian_positions_angstrom": [[-0.596, 2.004, -16.49], [-6.579, 2.004, -16.476], [-5.078, -2.32, -16.473], [-2.089, 6.314, -16.466], [-3.583, 2.002, -16.465], [-5.08, 3.87, -16.167], [-6.574, -0.444, -16.142], [-0.584, 8.203, -16.137], [-2.097, 3.878, -16.12], [-3.575, -0.448, -16.079], [-6.575, -2.903, -15.796], [-0.59, 5.728, -15.78], [-5.076, 1.426, -15.779], [-2.098, 1.419, -15.782], [-3.588, 5.746, -15.763], [-5.101, 0.276, -14.424], [-2.074, 0.293, -14.386], [-3.61, 4.605, -14.279], [-6.559, 4.624, -14.263], [-0.602, 4.61, -14.254], [-0.61, 2.146, -14.16], [-6.564, 2.18, -14.106], [-2.036, 6.429, -14.114], [-5.101, -2.181, -14.073], [-3.63, 2.117, -14.028], [-6.58, -0.329, -13.799], [-5.086, 3.985, -13.791], [-2.108, 3.987, -13.779], [-0.624, -0.292, -13.781], [-5.076, 0.078, -12.146], [-4.384, -1.705, -12.037], [-3.796, 1.516, -11.903], [-0.027, 8.495, -11.788], [-2.474, 4.206, -11.748], [-6.486, 2.645, -11.328], [-1.715, 5.844, -11.259], [-6.703, -2.916, -11.17], [-1.469, 2.775, -11.145], [-4.204, 4.159, -11.098], [-1.733, -0.187, -11.095], [-6.576, -0.093, -11.041], [-5.011, 5.696, -10.38], [-2.462, 1.38, -10.364], [-0.031, 5.712, -10.298], [-0.012, 2.774, -9.889], [-5.028, 2.938, -9.822], [-2.387, 7.157, -9.857], [-3.444, 0.028, -9.288], [-3.457, 5.783, -9.078], [-5.744, -1.615, -9.034], [-3.281, 2.682, -9.02], [-5.918, 1.463, -9.001], [-0.754, 4.398, -8.98], [-5.774, 4.424, -8.938], [-0.729, 7.033, -8.943], [-1.018, 1.398, -8.905], [-4.995, -0.018, -8.183], [-2.503, 4.311, -8.166], [-0.017, -0.013, -8.083], [-5.012, -2.876, -7.545], [-2.474, 1.482, -7.5], [-0.008, 5.741, -7.506], [-4.006, 4.312, -6.789], [-4.226, -1.312, -6.784], [-6.487, -0.014, -6.764], [-4.216, 1.298, -6.775], [-1.554, -0.015, -6.755], [-1.758, 5.628, -6.754], [-1.732, 3.035, -6.734], [-6.733, -3.009, -6.719], [-6.728, 2.996, -6.715], [0.005, 2.88, -5.888], [-2.51, -1.444, -5.898], [-4.978, 2.872, -5.906], [-4.981, -0.002, -5.311], [-7.472, -4.324, -5.268], [-2.489, 4.321, -5.304], [-3.25, -0.128, -4.505], [-0.764, 1.566, -4.502], [-3.469, 2.873, -4.517], [-5.728, 4.188, -4.5], [-3.26, 5.884, -4.512], [-5.959, -1.441, -4.506], [-0.749, 4.192, -4.505], [-5.742, 1.565, -4.512], [-0.984, 7.187, -4.499], [-2.492, 1.439, -3.657], [-4.984, -2.878, -3.657], [0.0, 5.755, -3.657], [0.0, 2.878, -3.064], [-2.492, -1.439, -3.064], [-4.984, 2.878, -3.064], [-6.72, 0.128, -2.24], [-1.736, 2.75, -2.24], [-6.498, -2.878, -2.24], [-1.736, 0.128, -2.24], [-4.228, -1.567, -2.24], [-1.513, 5.755, -2.24], [-4.228, 4.445, -2.24], [-6.72, 2.75, -2.24], [-4.005, 1.439, -2.24], [-4.984, 0.0, -1.417], [-7.476, -4.316, -1.417], [-2.492, 4.316, -1.417], [-2.492, 1.439, -0.823], [-4.984, 5.755, -0.823], [-7.476, 1.439, -0.823], [-0.757, 1.311, 0.0], [-5.741, -1.311, 0.0], [-0.979, 4.316, 0.0], [-3.249, 5.627, 0.0], [-0.757, 7.322, 0.0], [-3.471, 0.0, 0.0], [-5.741, 1.311, 0.0], [-3.249, 3.006, 0.0], [-5.963, 4.316, 0.0], [0.0, 2.878, 0.823], [-2.492, -1.439, 0.823], [-4.984, 2.878, 0.823], [-4.984, 0.0, 1.417], [-7.476, -4.316, 1.417], [-2.492, 4.316, 1.417], [-4.228, 1.567, 2.24], [-6.72, -0.128, 2.24], [-4.005, -1.439, 2.24], [-6.72, -2.75, 2.24], [-1.736, -0.128, 2.24], [-6.498, 2.878, 2.24], [-1.736, 5.884, 2.24], [-4.228, 4.188, 2.24], [-1.513, 2.878, 2.24], [-2.492, 1.439, 3.064], [-4.984, -2.878, 3.064], [0.0, 5.755, 3.064], [0.0, 2.878, 3.657], [-2.492, -1.439, 3.657], [-4.984, 2.878, 3.657], [-5.741, -1.578, 4.512], [-3.241, 0.114, 4.504], [-5.974, 1.444, 4.47], [-0.76, 7.062, 4.482], [-5.737, 4.46, 4.514], [-0.954, 1.422, 4.51], [-3.235, 2.737, 4.467], [-0.755, 4.439, 4.5], [-3.477, 5.77, 4.503], [-4.992, 0.008, 5.235], [-7.47, -4.346, 5.288], [-2.51, 4.319, 5.289], [-2.473, 1.398, 5.891], [-4.954, -2.89, 5.956], [-0.004, 5.788, 5.898], [-6.659, 3.02, 6.693], [-4.208, 1.356, 6.682], [-1.726, 2.964, 6.703], [-6.442, -0.0, 6.69], [-3.985, 4.277, 6.73], [-1.706, 5.629, 6.745], [-1.484, 0.006, 6.795], [-4.208, -1.349, 6.853], [-6.681, -2.911, 6.893], [-0.027, 2.98, 7.447], [-4.945, 2.859, 7.733], [-2.439, 7.146, 7.819], [-4.839, 0.087, 7.983], [-7.416, 4.251, 8.075], [-2.423, 4.26, 8.088], [-0.668, 4.085, 8.892], [-5.742, 4.143, 8.937], [-5.731, 1.382, 8.943], [-0.847, 7.186, 8.972], [-3.148, 5.735, 8.994], [-3.353, 2.852, 8.977], [-3.291, -0.145, 8.996], [-0.681, 1.422, 9.277], [0.012, 5.674, 9.618], [-2.63, 1.371, 9.793], [-4.637, 5.23, 9.885], [-6.073, -1.964, 10.068], [-7.265, -2.639, 10.312], [-7.31, -3.544, 11.835], [-1.273, 5.152, 11.842], [-2.77, 0.815, 11.862], [-4.293, 5.078, 11.898], [-5.781, 0.855, 11.907], [-5.777, -1.617, 12.252], [-2.79, 6.975, 12.312], [-4.297, 2.667, 12.326], [-7.278, 2.628, 12.32], [-2.766, 4.513, 12.35], [-4.286, 0.214, 12.333], [-1.295, 2.68, 12.358], [-7.268, 0.191, 12.374], [-1.302, 0.17, 12.432], [-5.806, 4.498, 12.44], [-4.288, -0.902, 13.946], [-1.299, 7.732, 13.954], [-7.263, -0.903, 13.964], [-2.787, 3.421, 13.964], [-5.791, 3.415, 13.964], [-4.291, 5.267, 14.268], [-7.273, -3.356, 14.284], [-1.292, 5.253, 14.288], [-2.792, 0.951, 14.288], [-5.779, 0.939, 14.311], [-2.794, -1.493, 14.643], [-4.288, 2.829, 14.646], [-5.774, -1.492, 14.654], [-7.281, 2.82, 14.649], [-1.292, 2.827, 14.661], [-2.791, 6.003, 16.032], [-1.296, 1.686, 16.037], [-5.776, -2.628, 16.037], [-4.287, 1.689, 16.042], [-7.278, 1.688, 16.041], [-5.781, 3.567, 16.386], [-4.285, -0.745, 16.396], [-1.297, 7.888, 16.387], [-7.271, -0.75, 16.395], [-2.792, 3.568, 16.389], [-4.285, 5.45, 16.738], [-2.792, 1.135, 16.742], [-7.274, -3.182, 16.738], [-5.783, 1.135, 16.753], [-1.295, 5.45, 16.74], [-4.287, 4.344, 18.13], [-2.791, 0.029, 18.133], [-7.274, 4.341, 18.128], [-5.78, 0.029, 18.159], [-1.293, 4.345, 18.13], [-7.277, 1.916, 18.496], [-5.779, -2.408, 18.489], [-2.791, 6.232, 18.484], [-1.293, 1.917, 18.478], [-4.285, 1.91, 18.489], [-5.776, 3.784, 18.836], [-4.284, -0.525, 18.852], [-1.295, -0.529, 18.827], [-7.273, -0.527, 18.848], [-2.795, 3.794, 18.831]]}, "structure_relaxed_in_r2scan": {"lattice_angstrom": [[0.0, 8.633, 0.0], [-7.476, -4.317, 0.0], [-2.259, 0.603, 36.77]], "species": ["B", "B", "B", "B", "B", "Ta", "Ta", "Ta", "Ta", "Ta", "B", "B", "B", "B", "B", "B", "B", "B", "B", "B", "Ta", "Ta", "Ta", "Ta", "Ta", "B", "B", "B", "B", "Ta", "O", "O", "Ga", "Ga", "O", "O", "O", "O", "O", "O", "O", "Ga", "Ga", "Ga", "Ga", "Ga", "Ga", "O", "O", "O", "O", "O", "O", "O", "O", "O", "Ga", "Ga", "Ga", "Ga", "Ga", "Ga", "O", "O", "O", "O", "O", "O", "O", "O", "O", "Ga", "Ga", "Ga", "Ga", "Ga", "Ga", "O", "O", "O", "O", "O", "O", "O", "O", "O", "Ga", "Ga", "Ga", "Ga", "Ga", "Ga", "O", "O", "O", "O", "O", "O", "O", "O", "O", "Ga", "Ga", "Ga", "Ga", "Ga", "Ga", "O", "O", "O", "O", "O", "O", "O", "O", "O", "Ga", "Ga", "Ga", "Ga", "Ga", "Ga", "O", "O", "O", "O", "O", "O", "O", "O", "O", "Ga", "Ga", "Ga", "Ga", "Ga", "Ga", "O", "O", "O", "O", "O", "O", "O", "O", "O", "Ga", "Ga", "Ga", "Ga", "Ga", "Ga", "O", "O", "O", "O", "O", "O", "O", "O", "O", "Ga", "Ga", "Ga", "Ga", "Ga", "Ga", "O", "O", "O", "O", "O", "O", "O", "O", "Ga", "Ga", "Ga", "O", "B", "B", "B", "B", "B", "B", "Ta", "Ta", "Ta", "Ta", "B", "B", "Ta", "B", "B", "B", "B", "B", "B", "B", "B", "Ta", "Ta", "Ta", "Ta", "Ta", "B", "B", "B", "B", "B", "B", "B", "B", "B", "B", "Ta", "Ta", "Ta", "Ta", "Ta", "B", "B", "B", "B", "B", "B", "B", "B", "B", "B", "Ta", "Ta", "Ta", "Ta", "Ta", "B", "B", "B", "B", "B"], "cartesian_positions_angstrom": [[-0.586, 2.021, -16.556], [-6.568, 2.03, -16.54], [-5.07, -2.295, -16.545], [-2.083, 6.328, -16.55], [-3.566, 2.018, -16.531], [-5.072, 3.896, -16.25], [-6.563, -0.41, -16.173], [-0.584, 8.243, -16.192], [-2.094, 3.906, -16.165], [-3.556, -0.426, -16.118], [-6.571, -2.876, -15.857], [-0.587, 5.752, -15.859], [-5.053, 1.447, -15.842], [-2.082, 1.442, -15.826], [-3.578, 5.768, -15.834], [-5.073, 0.301, -14.463], [-2.076, 0.303, -14.416], [-3.604, 4.635, -14.31], [-6.542, 4.655, -14.306], [-0.603, 4.639, -14.3], [-0.596, 2.18, -14.231], [-6.556, 2.189, -14.204], [-2.028, 6.449, -14.236], [-5.075, -2.17, -14.125], [-3.629, 2.141, -14.101], [-6.574, -0.293, -13.851], [-5.077, 3.999, -13.852], [-2.1, 4.025, -13.793], [-0.605, -0.286, -13.806], [-5.124, 0.111, -12.182], [-4.451, -1.683, -12.073], [-3.813, 1.509, -11.904], [-0.047, 8.468, -11.787], [-2.453, 4.238, -11.753], [-6.47, 2.685, -11.203], [-1.699, 5.846, -11.168], [-6.73, -2.939, -11.126], [-1.493, 2.788, -11.117], [-4.183, 4.19, -11.082], [-1.746, -0.186, -11.056], [-6.6, -0.086, -11.027], [-5.014, 5.714, -10.412], [-2.485, 1.386, -10.387], [-0.02, 5.707, -10.259], [-0.014, 2.77, -9.914], [-5.042, 2.958, -9.832], [-2.371, 7.158, -9.821], [-3.39, 0.051, -9.171], [-3.462, 5.794, -9.026], [-5.737, -1.603, -9.026], [-3.299, 2.687, -9.003], [-5.916, 1.465, -8.94], [-0.746, 4.39, -8.931], [-5.761, 4.431, -8.898], [-0.728, 7.039, -8.882], [-1.011, 1.41, -8.884], [-5.003, -0.021, -8.169], [-2.504, 4.298, -8.177], [-0.01, 0.002, -8.083], [-4.997, -2.878, -7.564], [-2.486, 1.459, -7.534], [-0.004, 5.742, -7.493], [-4.0, 4.314, -6.759], [-4.233, -1.316, -6.75], [-6.49, -0.015, -6.725], [-4.213, 1.294, -6.734], [-1.548, -0.009, -6.719], [-1.752, 5.621, -6.718], [-1.747, 3.016, -6.716], [-6.718, -3.008, -6.698], [-6.726, 2.996, -6.676], [-0.005, 2.872, -5.896], [-2.508, -1.445, -5.898], [-4.972, 2.871, -5.907], [-4.984, -0.004, -5.31], [-7.471, -4.325, -5.277], [-2.491, 4.318, -5.316], [-3.254, -0.133, -4.481], [-0.76, 1.564, -4.481], [-3.471, 2.877, -4.49], [-5.731, 4.186, -4.476], [-3.255, 5.881, -4.49], [-5.963, -1.44, -4.482], [-0.755, 4.188, -4.485], [-5.739, 1.562, -4.486], [-0.984, 7.192, -4.473], [-2.492, 1.439, -3.657], [-4.984, -2.878, -3.657], [0.0, 5.755, -3.657], [0.0, 2.878, -3.064], [-2.492, -1.439, -3.064], [-4.984, 2.878, -3.064], [-6.72, 0.128, -2.24], [-1.736, 2.75, -2.24], [-6.498, -2.878, -2.24], [-1.736, 0.128, -2.24], [-4.228, -1.567, -2.24], [-1.513, 5.755, -2.24], [-4.228, 4.445, -2.24], [-6.72, 2.75, -2.24], [-4.005, 1.439, -2.24], [-4.984, 0.0, -1.417], [-7.476, -4.316, -1.417], [-2.492, 4.316, -1.417], [-2.492, 1.439, -0.823], [-4.984, 5.755, -0.823], [-7.476, 1.439, -0.823], [-0.757, 1.311, 0.0], [-5.741, -1.311, 0.0], [-0.979, 4.316, 0.0], [-3.249, 5.627, 0.0], [-0.757, 7.322, 0.0], [-3.471, 0.0, 0.0], [-5.741, 1.311, 0.0], [-3.249, 3.006, 0.0], [-5.963, 4.316, 0.0], [0.0, 2.878, 0.823], [-2.492, -1.439, 0.823], [-4.984, 2.878, 0.823], [-4.984, 0.0, 1.417], [-7.476, -4.316, 1.417], [-2.492, 4.316, 1.417], [-4.228, 1.567, 2.24], [-6.72, -0.128, 2.24], [-4.005, -1.439, 2.24], [-6.72, -2.75, 2.24], [-1.736, -0.128, 2.24], [-6.498, 2.878, 2.24], [-1.736, 5.884, 2.24], [-4.228, 4.188, 2.24], [-1.513, 2.878, 2.24], [-2.492, 1.439, 3.064], [-4.984, -2.878, 3.064], [0.0, 5.755, 3.064], [0.0, 2.878, 3.657], [-2.492, -1.439, 3.657], [-4.984, 2.878, 3.657], [-5.736, -1.579, 4.483], [-3.239, 0.116, 4.479], [-5.966, 1.438, 4.452], [-0.756, 7.06, 4.461], [-5.74, 4.461, 4.491], [-0.952, 1.422, 4.491], [-3.229, 2.744, 4.45], [-0.755, 4.438, 4.479], [-3.474, 5.764, 4.484], [-4.986, 0.0, 5.23], [-7.472, -4.352, 5.286], [-2.502, 4.322, 5.303], [-2.46, 1.406, 5.888], [-4.949, -2.899, 5.954], [0.008, 5.785, 5.905], [-6.644, 3.024, 6.658], [-4.197, 1.352, 6.648], [-1.703, 2.967, 6.695], [-6.438, -0.01, 6.659], [-3.977, 4.275, 6.712], [-1.707, 5.622, 6.71], [-1.472, 0.007, 6.758], [-4.203, -1.349, 6.807], [-6.674, -2.907, 6.868], [-0.012, 2.979, 7.471], [-4.923, 2.861, 7.736], [-2.43, 7.136, 7.806], [-4.827, 0.086, 7.954], [-7.404, 4.25, 8.062], [-2.389, 4.257, 8.113], [-0.626, 4.126, 8.873], [-5.734, 4.139, 8.919], [-5.702, 1.403, 8.875], [-0.838, 7.177, 8.905], [-3.15, 5.737, 8.961], [-3.332, 2.849, 8.968], [-3.284, -0.156, 8.95], [-0.688, 1.424, 9.246], [0.071, 5.723, 9.651], [-2.616, 1.347, 9.778], [-4.65, 5.265, 9.866], [-6.088, -1.983, 10.056], [-7.265, -2.683, 10.299], [-7.357, -3.505, 11.834], [-1.342, 5.156, 11.874], [-2.824, 0.856, 11.856], [-4.344, 5.103, 11.891], [-5.849, 0.862, 11.896], [-5.838, -1.569, 12.265], [-2.84, 6.991, 12.322], [-4.354, 2.678, 12.346], [-7.342, 2.648, 12.276], [-2.825, 4.53, 12.356], [-4.344, 0.228, 12.268], [-1.356, 2.726, 12.358], [-7.329, 0.207, 12.376], [-1.354, 0.2, 12.429], [-5.857, 4.532, 12.444], [-4.331, -0.874, 13.936], [-1.351, 7.759, 13.946], [-7.315, -0.876, 13.963], [-2.85, 3.447, 13.966], [-5.838, 3.44, 13.95], [-4.336, 5.299, 14.286], [-7.326, -3.337, 14.294], [-1.345, 5.293, 14.32], [-2.844, 0.969, 14.3], [-5.822, 0.959, 14.323], [-2.843, -1.453, 14.647], [-4.341, 2.867, 14.643], [-5.819, -1.463, 14.647], [-7.328, 2.84, 14.621], [-1.343, 2.854, 14.642], [-2.841, 6.012, 16.026], [-1.35, 1.694, 16.027], [-5.829, -2.62, 16.016], [-4.338, 1.696, 16.04], [-7.323, 1.692, 16.036], [-5.838, 3.563, 16.4], [-4.331, -0.744, 16.412], [-1.334, 7.873, 16.404], [-7.326, -0.746, 16.41], [-2.846, 3.568, 16.405], [-4.336, 5.454, 16.734], [-2.84, 1.138, 16.734], [-7.327, -3.174, 16.728], [-5.833, 1.13, 16.745], [-1.343, 5.451, 16.734], [-4.34, 4.325, 18.123], [-2.839, 0.007, 18.126], [-7.33, 4.319, 18.12], [-5.834, 0.003, 18.162], [-1.35, 4.325, 18.126], [-7.317, 1.886, 18.48], [-5.826, -2.442, 18.465], [-2.833, 6.204, 18.471], [-1.352, 1.889, 18.463], [-4.332, 1.897, 18.474], [-5.818, 3.774, 18.84], [-4.33, -0.541, 18.854], [-1.348, -0.545, 18.834], [-7.327, -0.548, 18.858], [-2.848, 3.78, 18.846]]}}, {"contact_face": "(10-11)", "contact_strains_percent": [1.5, -3.2], "area_angstrom2": 64.5, "formula": "B61Ga57O87Ta30", "electron_barrier_eV": 1.1, "hole_barrier_eV": 3.53, "interface_energy_J_per_m2": 1.58, "k_mesh": [4, 4, 1], "largest_force_eV_per_angstrom": 0.091, "relaxation_settled": true, "thickest_mixed_layer_angstrom": 0.0, "contact_atoms": 91, "contact_atoms_over_3.6_angstrom_from_the_semiconductors": 59, "structure_from_the_learned_potential": {"lattice_angstrom": [[0.0, 8.633, 0.0], [-7.476, -4.317, 0.0], [3.419, -1.136, 35.921]], "species": ["B", "B", "B", "B", "B", "Ta", "Ta", "Ta", "Ta", "Ta", "B", "B", "B", "B", "B", "B", "B", "B", "B", "Ta", "Ta", "Ta", "Ta", "Ta", "B", "B", "B", "B", "B", "B", "B", "Ga", "Ga", "Ga", "O", "O", "O", "O", "O", "O", "O", "O", "O", "Ga", "Ga", "Ga", "Ga", "Ga", "Ga", "O", "O", "O", "O", "O", "O", "O", "O", "O", "Ga", "Ga", "Ga", "Ga", "Ga", "Ga", "O", "O", "O", "O", "O", "O", "O", "O", "O", "Ga", "Ga", "Ga", "Ga", "Ga", "Ga", "O", "O", "O", "O", "O", "O", "O", "O", "O", "Ga", "Ga", "Ga", "Ga", "Ga", "Ga", "O", "O", "O", "O", "O", "O", "O", "O", "O", "Ga", "Ga", "Ga", "Ga", "Ga", "Ga", "O", "O", "O", "O", "O", "O", "O", "O", "O", "Ga", "Ga", "Ga", "Ga", "Ga", "Ga", "O", "O", "O", "O", "O", "O", "O", "O", "O", "Ga", "Ga", "Ga", "Ga", "Ga", "Ga", "O", "O", "O", "O", "O", "O", "O", "O", "O", "Ga", "Ga", "Ga", "Ga", "Ga", "Ga", "O", "O", "O", "O", "O", "O", "O", "O", "O", "Ga", "Ga", "Ga", "Ga", "Ga", "Ga", "O", "O", "O", "O", "O", "O", "B", "B", "B", "B", "B", "Ta", "Ta", "Ta", "Ta", "Ta", "B", "B", "B", "B", "B", "B", "B", "B", "B", "B", "Ta", "Ta", "Ta", "Ta", "Ta", "B", "B", "B", "B", "B", "B", "B", "B", "B", "B", "Ta", "Ta", "Ta", "Ta", "Ta", "B", "B", "B", "B", "B", "B", "B", "B", "B", "B", "Ta", "Ta", "Ta", "Ta", "Ta", "B", "B", "B", "B", "B"], "cartesian_positions_angstrom": [[-2.789, 4.009, -14.524], [-4.28, -2.033, -14.528], [-7.274, 3.144, -14.514], [-1.292, 1.423, -14.514], [-5.782, 0.561, -14.513], [-3.398, 0.207, -14.192], [-6.399, -3.257, -14.157], [-4.904, 2.786, -14.156], [-0.415, 3.651, -14.148], [-1.902, 6.253, -14.143], [-5.539, -1.031, -13.842], [-4.051, 5.01, -13.842], [-1.055, -0.166, -13.825], [-2.552, 2.416, -13.827], [-7.044, 1.555, -13.81], [-6.469, -1.58, -12.369], [-4.986, 4.469, -12.35], [-3.498, 1.867, -12.251], [-2.012, -0.704, -12.22], [-2.653, 4.089, -12.207], [-4.127, -1.936, -12.202], [-7.165, 3.22, -12.186], [-5.636, 0.634, -12.173], [-1.165, 1.483, -12.166], [-0.531, 5.323, -12.19], [-3.328, 0.262, -11.792], [-4.775, 2.891, -11.771], [-0.265, 3.697, -11.748], [-1.833, 6.312, -11.697], [-6.201, -3.143, -11.658], [-5.868, -2.998, -9.955], [-0.317, 3.026, -9.741], [-4.948, 2.75, -9.716], [-2.483, 7.081, -9.594], [-5.949, -1.795, -9.268], [-5.802, 4.485, -9.15], [-5.893, 1.283, -9.107], [-0.988, 1.412, -9.102], [-0.709, 7.18, -9.05], [-3.318, -0.016, -8.95], [-3.318, 2.834, -8.915], [-0.921, 4.483, -8.897], [-3.534, 5.739, -8.833], [-0.081, 0.036, -8.089], [-4.953, 0.036, -8.052], [-2.553, 4.32, -8.016], [-0.014, 5.772, -7.787], [-2.52, 1.439, -7.779], [-4.915, 5.756, -7.435], [-6.509, -0.021, -6.84], [-6.69, 2.997, -6.84], [-6.696, -2.986, -6.801], [-4.207, 1.306, -6.732], [-1.521, 0.045, -6.742], [-1.763, 2.964, -6.729], [-1.717, 5.658, -6.71], [-4.249, -1.297, -6.694], [-4.037, 4.302, -6.655], [-0.026, 2.899, -5.934], [-2.453, -1.424, -5.896], [-5.009, 2.835, -5.9], [-4.977, -0.008, -5.276], [-7.481, -4.304, -5.294], [-2.489, 4.308, -5.262], [-3.237, -0.135, -4.488], [-0.75, 1.577, -4.496], [-3.484, 2.871, -4.469], [-5.755, 4.187, -4.5], [-3.248, 5.887, -4.48], [-5.97, -1.444, -4.509], [-0.744, 4.188, -4.495], [-5.754, 1.558, -4.509], [-0.964, 7.202, -4.493], [-2.492, 1.439, -3.657], [-4.984, -2.878, -3.657], [0.0, 5.755, -3.657], [0.0, 2.878, -3.064], [-2.492, -1.439, -3.064], [-4.984, 2.878, -3.064], [-6.72, 0.128, -2.24], [-1.736, 2.75, -2.24], [-6.498, -2.878, -2.24], [-1.736, 0.128, -2.24], [-4.228, -1.567, -2.24], [-1.513, 5.755, -2.24], [-4.228, 4.445, -2.24], [-6.72, 2.75, -2.24], [-4.005, 1.439, -2.24], [-4.984, 0.0, -1.417], [-7.476, -4.316, -1.417], [-2.492, 4.316, -1.417], [-2.492, 1.439, -0.823], [-4.984, 5.755, -0.823], [-7.476, 1.439, -0.823], [-0.757, 1.311, 0.0], [-5.741, -1.311, 0.0], [-0.979, 4.316, 0.0], [-3.249, 5.627, 0.0], [-0.757, 7.322, 0.0], [-3.471, 0.0, 0.0], [-5.741, 1.311, 0.0], [-3.249, 3.006, 0.0], [-5.963, 4.316, 0.0], [0.0, 2.878, 0.823], [-2.492, -1.439, 0.823], [-4.984, 2.878, 0.823], [-4.984, 0.0, 1.417], [-7.476, -4.316, 1.417], [-2.492, 4.316, 1.417], [-4.228, 1.567, 2.24], [-6.72, -0.128, 2.24], [-4.005, -1.439, 2.24], [-6.72, -2.75, 2.24], [-1.736, -0.128, 2.24], [-6.498, 2.878, 2.24], [-1.736, 5.884, 2.24], [-4.228, 4.188, 2.24], [-1.513, 2.878, 2.24], [-2.492, 1.439, 3.064], [-4.984, -2.878, 3.064], [0.0, 5.755, 3.064], [0.0, 2.878, 3.657], [-2.492, -1.439, 3.657], [-4.984, 2.878, 3.657], [-5.741, -1.571, 4.522], [-3.266, 0.121, 4.544], [-5.951, 1.44, 4.505], [-0.762, 7.07, 4.514], [-5.726, 4.439, 4.491], [-0.996, 1.446, 4.467], [-3.273, 2.745, 4.527], [-0.744, 4.451, 4.497], [-3.468, 5.759, 4.515], [-5.006, -0.002, 5.337], [-7.468, -4.291, 5.258], [-2.484, 4.311, 5.297], [-2.531, 1.466, 5.901], [-4.988, -2.898, 5.915], [0.024, 5.744, 5.891], [-1.717, 2.996, 6.702], [-1.508, 0.035, 6.689], [-6.735, -3.04, 6.687], [-1.756, 5.588, 6.722], [-6.486, 0.007, 6.762], [-6.7, 2.944, 6.757], [-4.205, -1.356, 6.82], [-4.003, 4.333, 6.797], [-4.25, 1.271, 6.881], [-2.421, -1.417, 7.35], [-7.47, -1.466, 7.54], [-4.958, 2.894, 7.648], [-7.494, 4.247, 8.082], [-2.495, 4.302, 8.143], [-5.021, -0.087, 8.231], [-1.077, 7.062, 8.831], [-3.42, 2.854, 8.926], [-6.023, -1.506, 8.901], [-5.877, 3.989, 8.943], [-0.769, 1.465, 8.932], [-0.836, 4.137, 8.987], [-3.247, -0.198, 9.124], [-3.35, 5.558, 9.488], [-5.745, 1.288, 9.515], [-2.47, 1.504, 9.78], [-0.107, 5.556, 9.947], [-2.509, 7.055, 10.194], [-4.888, 4.806, 10.217], [-7.216, -1.742, 10.32], [-4.638, 1.568, 11.053], [-1.064, 6.548, 11.268], [-5.921, -2.732, 11.331], [-1.224, 1.839, 11.302], [-7.299, -0.154, 11.377], [-4.588, 3.422, 11.417], [-3.174, -1.023, 12.031], [-1.158, 1.851, 12.734], [-4.042, -1.543, 13.071], [-5.44, 1.071, 13.109], [-2.462, 4.539, 13.156], [-6.945, 3.682, 13.196], [-1.557, 6.698, 13.287], [-0.14, 4.164, 13.303], [-6.125, -2.786, 13.352], [-4.633, 3.337, 13.421], [-3.154, 0.714, 13.443], [-6.71, 2.074, 13.614], [-0.755, 0.358, 13.592], [-2.25, 2.929, 13.602], [-3.74, 5.523, 13.659], [-5.263, -0.526, 13.676], [-6.222, -1.087, 15.088], [-1.71, -0.216, 15.085], [-0.211, 5.819, 15.102], [-4.714, 4.99, 15.126], [-3.206, 2.397, 15.124], [-0.848, 2.016, 15.453], [-3.812, -1.421, 15.483], [-5.314, 1.174, 15.491], [-2.328, 4.615, 15.491], [-6.82, 3.754, 15.518], [-1.454, 6.838, 15.783], [-7.443, -0.07, 15.8], [-2.955, 0.804, 15.808], [-5.958, -2.648, 15.814], [-4.45, 3.402, 15.836], [-5.429, 2.829, 17.232], [-6.928, -3.212, 17.215], [-2.436, 6.281, 17.215], [-0.941, 3.686, 17.206], [-3.937, 0.238, 17.219], [-1.571, -0.129, 17.549], [-3.061, 2.468, 17.564], [-6.047, -0.981, 17.562], [-4.557, 5.062, 17.569], [-0.073, 5.916, 17.556], [-6.663, 3.845, 17.928], [-0.685, 2.112, 17.895], [-3.671, -1.338, 17.919], [-2.174, 4.706, 17.92], [-5.167, 1.253, 17.928], [-0.149, 7.602, 19.306], [-1.642, 1.558, 19.301], [-4.632, -1.888, 19.314], [-3.136, 4.153, 19.318], [-6.128, 0.7, 19.315], [-3.75, 0.345, 19.665], [-5.238, 2.938, 19.666], [-0.762, 3.791, 19.648], [-6.739, -3.106, 19.656], [-2.255, 6.39, 19.658], [-1.377, -0.011, 20.007], [-2.865, 2.576, 20.017], [-5.86, -0.868, 20.017], [-4.363, 5.174, 20.02], [-7.353, 1.713, 20.01]]}, "structure_relaxed_in_r2scan": {"lattice_angstrom": [[0.0, 8.633, 0.0], [-7.476, -4.317, 0.0], [3.429, -1.164, 35.924]], "species": ["B", "B", "B", "B", "B", "Ta", "Ta", "Ta", "Ta", "Ta", "B", "B", "B", "B", "B", "B", "B", "B", "B", "Ta", "Ta", "Ta", "Ta", "Ta", "B", "B", "B", "B", "B", "B", "B", "Ga", "Ga", "Ga", "O", "O", "O", "O", "O", "O", "O", "O", "O", "Ga", "Ga", "Ga", "Ga", "Ga", "Ga", "O", "O", "O", "O", "O", "O", "O", "O", "O", "Ga", "Ga", "Ga", "Ga", "Ga", "Ga", "O", "O", "O", "O", "O", "O", "O", "O", "O", "Ga", "Ga", "Ga", "Ga", "Ga", "Ga", "O", "O", "O", "O", "O", "O", "O", "O", "O", "Ga", "Ga", "Ga", "Ga", "Ga", "Ga", "O", "O", "O", "O", "O", "O", "O", "O", "O", "Ga", "Ga", "Ga", "Ga", "Ga", "Ga", "O", "O", "O", "O", "O", "O", "O", "O", "O", "Ga", "Ga", "Ga", "Ga", "Ga", "Ga", "O", "O", "O", "O", "O", "O", "O", "O", "O", "Ga", "Ga", "Ga", "Ga", "Ga", "Ga", "O", "O", "O", "O", "O", "O", "O", "O", "O", "Ga", "Ga", "Ga", "Ga", "Ga", "Ga", "O", "O", "O", "O", "O", "O", "O", "O", "O", "Ga", "Ga", "Ga", "Ga", "Ga", "Ga", "O", "O", "O", "O", "O", "O", "B", "B", "B", "B", "B", "Ta", "Ta", "Ta", "Ta", "Ta", "B", "B", "B", "B", "B", "B", "B", "B", "B", "B", "Ta", "Ta", "Ta", "Ta", "Ta", "B", "B", "B", "B", "B", "B", "B", "B", "B", "B", "Ta", "Ta", "Ta", "Ta", "Ta", "B", "B", "B", "B", "B", "B", "B", "B", "B", "B", "Ta", "Ta", "Ta", "Ta", "Ta", "B", "B", "B", "B", "B"], "cartesian_positions_angstrom": [[-2.8, 3.998, -14.529], [-4.286, -2.039, -14.523], [-7.292, 3.133, -14.524], [-1.304, 1.414, -14.519], [-5.798, 0.553, -14.522], [-3.415, 0.198, -14.215], [-6.388, -3.255, -14.172], [-4.917, 2.78, -14.167], [-0.418, 3.643, -14.155], [-1.904, 6.241, -14.169], [-5.544, -1.031, -13.839], [-4.046, 5.005, -13.831], [-1.06, -0.173, -13.828], [-2.56, 2.418, -13.823], [-7.05, 1.549, -13.806], [-6.487, -1.585, -12.37], [-5.007, 4.462, -12.362], [-3.511, 1.86, -12.234], [-2.014, -0.697, -12.238], [-2.669, 4.09, -12.224], [-4.129, -1.936, -12.204], [-7.175, 3.214, -12.202], [-5.65, 0.626, -12.191], [-1.185, 1.483, -12.184], [-0.534, 5.325, -12.148], [-3.327, 0.261, -11.805], [-4.79, 2.889, -11.756], [-0.282, 3.691, -11.743], [-1.835, 6.324, -11.713], [-6.214, -3.145, -11.637], [-5.886, -3.007, -9.947], [-0.303, 3.021, -9.717], [-4.945, 2.772, -9.688], [-2.483, 7.085, -9.596], [-5.938, -1.799, -9.246], [-5.8, 4.487, -9.118], [-5.891, 1.302, -9.063], [-0.983, 1.43, -9.023], [-0.719, 7.186, -9.008], [-3.309, -0.014, -8.919], [-3.302, 2.835, -8.898], [-0.915, 4.489, -8.885], [-3.522, 5.741, -8.824], [-0.08, 0.039, -8.071], [-4.949, 0.036, -8.049], [-2.548, 4.325, -8.01], [-0.007, 5.777, -7.793], [-2.518, 1.44, -7.774], [-4.925, 5.756, -7.465], [-6.505, -0.022, -6.819], [-6.698, 3.0, -6.808], [-6.691, -2.994, -6.759], [-4.207, 1.307, -6.712], [-1.521, 0.047, -6.708], [-1.767, 2.974, -6.698], [-1.715, 5.655, -6.69], [-4.256, -1.308, -6.681], [-4.045, 4.314, -6.645], [-0.024, 2.896, -5.93], [-2.46, -1.424, -5.898], [-5.006, 2.842, -5.896], [-4.98, -0.007, -5.282], [-7.483, -4.308, -5.29], [-2.486, 4.31, -5.268], [-3.244, -0.136, -4.473], [-0.746, 1.575, -4.476], [-3.484, 2.875, -4.456], [-5.758, 4.184, -4.48], [-3.246, 5.885, -4.466], [-5.97, -1.44, -4.491], [-0.745, 4.187, -4.479], [-5.75, 1.558, -4.494], [-0.968, 7.203, -4.475], [-2.492, 1.439, -3.657], [-4.984, -2.878, -3.657], [0.0, 5.755, -3.657], [0.0, 2.878, -3.064], [-2.492, -1.439, -3.064], [-4.984, 2.878, -3.064], [-6.72, 0.128, -2.24], [-1.736, 2.75, -2.24], [-6.498, -2.878, -2.24], [-1.736, 0.128, -2.24], [-4.228, -1.567, -2.24], [-1.513, 5.755, -2.24], [-4.228, 4.445, -2.24], [-6.72, 2.75, -2.24], [-4.005, 1.439, -2.24], [-4.984, 0.0, -1.417], [-7.476, -4.316, -1.417], [-2.492, 4.316, -1.417], [-2.492, 1.439, -0.823], [-4.984, 5.755, -0.823], [-7.476, 1.439, -0.823], [-0.757, 1.311, 0.0], [-5.741, -1.311, 0.0], [-0.979, 4.316, 0.0], [-3.249, 5.627, 0.0], [-0.757, 7.322, 0.0], [-3.471, 0.0, 0.0], [-5.741, 1.311, 0.0], [-3.249, 3.006, 0.0], [-5.963, 4.316, 0.0], [0.0, 2.878, 0.823], [-2.492, -1.439, 0.823], [-4.984, 2.878, 0.823], [-4.984, 0.0, 1.417], [-7.476, -4.316, 1.417], [-2.492, 4.316, 1.417], [-4.228, 1.567, 2.24], [-6.72, -0.128, 2.24], [-4.005, -1.439, 2.24], [-6.72, -2.75, 2.24], [-1.736, -0.128, 2.24], [-6.498, 2.878, 2.24], [-1.736, 5.884, 2.24], [-4.228, 4.188, 2.24], [-1.513, 2.878, 2.24], [-2.492, 1.439, 3.064], [-4.984, -2.878, 3.064], [0.0, 5.755, 3.064], [0.0, 2.878, 3.657], [-2.492, -1.439, 3.657], [-4.984, 2.878, 3.657], [-5.74, -1.568, 4.491], [-3.268, 0.128, 4.51], [-5.957, 1.438, 4.482], [-0.757, 7.071, 4.489], [-5.731, 4.441, 4.47], [-0.994, 1.441, 4.442], [-3.268, 2.746, 4.501], [-0.752, 4.457, 4.477], [-3.472, 5.754, 4.484], [-5.008, -0.002, 5.334], [-7.47, -4.292, 5.265], [-2.488, 4.315, 5.302], [-2.529, 1.468, 5.9], [-4.995, -2.899, 5.916], [0.013, 5.748, 5.902], [-1.71, 3.005, 6.662], [-1.505, 0.031, 6.654], [-6.738, -3.036, 6.664], [-1.775, 5.618, 6.707], [-6.496, 0.005, 6.735], [-6.689, 2.952, 6.735], [-4.215, -1.351, 6.76], [-4.002, 4.332, 6.762], [-4.256, 1.271, 6.83], [-2.44, -1.383, 7.378], [-7.481, -1.468, 7.552], [-4.944, 2.886, 7.657], [-7.481, 4.237, 8.09], [-2.494, 4.318, 8.14], [-5.022, -0.093, 8.212], [-1.039, 7.054, 8.818], [-3.393, 2.846, 8.866], [-6.02, -1.507, 8.877], [-5.846, 4.015, 8.918], [-0.764, 1.461, 8.897], [-0.824, 4.15, 8.936], [-3.222, -0.274, 9.0], [-3.326, 5.549, 9.489], [-5.725, 1.3, 9.447], [-2.447, 1.501, 9.78], [-0.075, 5.519, 9.958], [-2.476, 7.059, 10.172], [-4.86, 4.786, 10.225], [-7.158, -1.748, 10.341], [-4.559, 1.538, 11.006], [-1.036, 6.558, 11.253], [-5.884, -2.753, 11.313], [-1.172, 1.839, 11.282], [-7.254, -0.147, 11.343], [-4.532, 3.396, 11.398], [-3.13, -1.031, 12.03], [-1.084, 1.857, 12.705], [-4.021, -1.564, 13.026], [-5.388, 1.058, 13.102], [-2.399, 4.534, 13.159], [-6.886, 3.677, 13.188], [-1.493, 6.71, 13.252], [-0.076, 4.163, 13.34], [-6.04, -2.773, 13.39], [-4.573, 3.314, 13.412], [-3.085, 0.698, 13.474], [-6.668, 2.064, 13.552], [-0.678, 0.364, 13.568], [-2.192, 2.92, 13.568], [-3.689, 5.498, 13.625], [-5.218, -0.54, 13.656], [-6.177, -1.099, 15.088], [-1.656, -0.223, 15.069], [-0.162, 5.808, 15.11], [-4.668, 4.97, 15.116], [-3.146, 2.391, 15.128], [-0.798, 2.009, 15.489], [-3.762, -1.435, 15.466], [-5.257, 1.165, 15.486], [-2.281, 4.611, 15.523], [-6.781, 3.746, 15.53], [-1.408, 6.838, 15.779], [-7.395, -0.072, 15.805], [-2.894, 0.798, 15.812], [-5.906, -2.661, 15.826], [-4.402, 3.387, 15.823], [-5.391, 2.807, 17.23], [-6.888, -3.227, 17.214], [-2.4, 6.272, 17.214], [-0.898, 3.676, 17.213], [-3.896, 0.218, 17.205], [-1.54, -0.143, 17.576], [-3.03, 2.452, 17.579], [-6.016, -0.999, 17.564], [-4.516, 5.044, 17.576], [-0.04, 5.9, 17.575], [-6.629, 3.826, 17.926], [-0.65, 2.104, 17.892], [-3.635, -1.353, 17.906], [-2.136, 4.696, 17.925], [-5.127, 1.236, 17.925], [-0.129, 7.577, 19.311], [-1.629, 1.541, 19.304], [-4.613, -1.914, 19.314], [-3.121, 4.128, 19.319], [-6.11, 0.673, 19.312], [-3.738, 0.317, 19.662], [-5.231, 2.911, 19.654], [-0.747, 3.771, 19.651], [-6.728, -3.124, 19.637], [-2.236, 6.363, 19.649], [-1.367, -0.029, 20.007], [-2.854, 2.554, 20.026], [-5.844, -0.893, 20.023], [-4.354, 5.15, 20.025], [-7.332, 1.687, 20.017]]}}, {"contact_face": "(0001)", "contact_strains_percent": [5.6, 5.6], "area_angstrom2": 64.5, "formula": "B56Ga54O90Ta35", "electron_barrier_eV": -0.02, "hole_barrier_eV": 4.65, "interface_energy_J_per_m2": -0.77, "k_mesh": [4, 4, 1], "largest_force_eV_per_angstrom": 0.117, "relaxation_settled": true, "thickest_mixed_layer_angstrom": 0.0, "contact_atoms": 91, "contact_atoms_over_3.6_angstrom_from_the_semiconductors": 51, "structure_from_the_learned_potential": {"lattice_angstrom": [[0.0, 8.633, 0.0], [-7.476, -4.317, 0.0], [0.865, 3.363, 36.482]], "species": ["Ta", "Ta", "Ta", "Ta", "Ta", "Ta", "Ta", "B", "B", "B", "B", "B", "B", "B", "B", "B", "B", "B", "B", "B", "B", "Ta", "Ta", "Ta", "Ta", "Ta", "Ta", "Ta", "O", "O", "O", "O", "O", "O", "O", "O", "O", "Ga", "Ga", "Ga", "Ga", "Ga", "Ga", "O", "O", "O", "O", "O", "O", "O", "O", "O", "Ga", "Ga", "Ga", "Ga", "Ga", "Ga", "O", "O", "O", "O", "O", "O", "O", "O", "O", "Ga", "Ga", "Ga", "Ga", "Ga", "Ga", "O", "O", "O", "O", "O", "O", "O", "O", "O", "Ga", "Ga", "Ga", "Ga", "Ga", "Ga", "O", "O", "O", "O", "O", "O", "O", "O", "O", "Ga", "Ga", "Ga", "Ga", "Ga", "Ga", "O", "O", "O", "O", "O", "O", "O", "O", "O", "Ga", "Ga", "Ga", "Ga", "Ga", "Ga", "O", "O", "O", "O", "O", "O", "O", "O", "O", "Ga", "Ga", "Ga", "Ga", "Ga", "Ga", "O", "O", "O", "O", "O", "O", "O", "O", "O", "Ga", "Ga", "Ga", "Ga", "Ga", "Ga", "O", "O", "O", "O", "O", "O", "O", "O", "O", "Ga", "Ga", "Ga", "Ga", "Ga", "Ga", "O", "O", "O", "O", "O", "O", "O", "O", "O", "Ta", "Ta", "Ta", "Ta", "Ta", "Ta", "Ta", "B", "B", "B", "B", "B", "B", "B", "B", "B", "B", "B", "B", "B", "B", "Ta", "Ta", "Ta", "Ta", "Ta", "Ta", "Ta", "B", "B", "B", "B", "B", "B", "B", "B", "B", "B", "B", "B", "B", "B", "Ta", "Ta", "Ta", "Ta", "Ta", "Ta", "Ta", "B", "B", "B", "B", "B", "B", "B", "B", "B", "B", "B", "B", "B", "B"], "cartesian_positions_angstrom": [[-6.555, 2.573, -16.159], [-4.402, 5.025, -16.141], [-3.343, 1.928, -16.132], [-1.178, 4.415, -16.121], [-0.123, 1.316, -16.121], [-5.478, -0.513, -16.117], [-2.256, -1.139, -16.106], [-1.541, 2.567, -14.581], [-4.747, 3.162, -14.565], [-4.023, -1.746, -14.568], [-2.961, 3.807, -14.528], [-5.142, 1.3, -14.531], [-2.601, 5.612, -14.52], [-6.166, 4.432, -14.524], [-6.925, 0.731, -14.526], [-7.234, -1.152, -14.519], [-0.855, 6.274, -14.495], [-5.834, -2.356, -14.498], [-0.516, 8.136, -14.467], [-3.69, 0.093, -14.468], [-1.938, 0.678, -14.47], [-6.51, 2.613, -13.136], [-3.332, 1.989, -13.076], [-4.375, 5.027, -13.077], [-5.492, -0.529, -13.016], [-0.162, 1.393, -12.994], [-1.125, 4.356, -12.97], [-2.323, -1.27, -12.896], [-4.257, -1.775, -11.788], [-1.647, 2.484, -11.77], [-1.612, 5.804, -11.53], [-6.957, -0.138, -11.469], [-4.114, 1.546, -11.288], [-4.355, 4.265, -11.26], [-6.532, 2.72, -11.219], [-6.757, -2.775, -11.21], [-2.011, -0.307, -11.133], [-0.033, 5.701, -10.327], [-5.029, -2.896, -10.291], [-2.505, 1.361, -10.282], [-4.987, 2.851, -9.977], [-7.439, -1.485, -9.926], [-2.443, 7.227, -9.646], [-0.811, 4.35, -9.147], [-5.725, -1.532, -9.072], [-3.434, 5.773, -9.078], [-0.976, 1.429, -9.058], [-3.262, 2.746, -9.053], [-5.968, 1.409, -9.023], [-0.724, 7.031, -8.965], [-5.718, 4.422, -8.972], [-3.279, 0.116, -8.912], [-2.489, 4.282, -8.187], [-7.449, -4.299, -8.148], [-5.023, 0.007, -8.127], [-7.45, 1.471, -7.5], [-4.985, 5.735, -7.498], [-2.516, 1.433, -7.493], [-1.737, 5.622, -6.808], [-6.519, -0.012, -6.78], [-1.728, 3.002, -6.784], [-6.733, -2.986, -6.777], [-1.507, -0.014, -6.775], [-3.984, 4.303, -6.778], [-4.229, -1.322, -6.768], [-6.702, 3.03, -6.743], [-4.253, 1.314, -6.737], [-0.008, 2.878, -5.893], [-2.492, -1.45, -5.897], [-4.978, 2.884, -5.882], [-4.982, 0.002, -5.282], [-7.48, -4.32, -5.294], [-2.49, 4.316, -5.312], [-3.239, -0.127, -4.518], [-0.765, 1.567, -4.52], [-3.465, 2.874, -4.516], [-5.735, 4.199, -4.519], [-3.254, 5.883, -4.525], [-5.963, -1.444, -4.518], [-0.754, 4.194, -4.525], [-5.751, 1.569, -4.508], [-0.979, 7.182, -4.521], [-2.492, 1.439, -3.657], [-4.984, -2.878, -3.657], [0.0, 5.755, -3.657], [0.0, 2.878, -3.064], [-2.492, -1.439, -3.064], [-4.984, 2.878, -3.064], [-6.72, 0.128, -2.24], [-1.736, 2.75, -2.24], [-6.498, -2.878, -2.24], [-1.736, 0.128, -2.24], [-4.228, -1.567, -2.24], [-1.513, 5.755, -2.24], [-4.228, 4.445, -2.24], [-6.72, 2.75, -2.24], [-4.005, 1.439, -2.24], [-4.984, 0.0, -1.417], [-7.476, -4.316, -1.417], [-2.492, 4.316, -1.417], [-2.492, 1.439, -0.823], [-4.984, 5.755, -0.823], [-7.476, 1.439, -0.823], [-0.757, 1.311, 0.0], [-5.741, -1.311, 0.0], [-0.979, 4.316, 0.0], [-3.249, 5.627, 0.0], [-0.757, 7.322, 0.0], [-3.471, 0.0, 0.0], [-5.741, 1.311, 0.0], [-3.249, 3.006, 0.0], [-5.963, 4.316, 0.0], [0.0, 2.878, 0.823], [-2.492, -1.439, 0.823], [-4.984, 2.878, 0.823], [-4.984, 0.0, 1.417], [-7.476, -4.316, 1.417], [-2.492, 4.316, 1.417], [-4.228, 1.567, 2.24], [-6.72, -0.128, 2.24], [-4.005, -1.439, 2.24], [-6.72, -2.75, 2.24], [-1.736, -0.128, 2.24], [-6.498, 2.878, 2.24], [-1.736, 5.884, 2.24], [-4.228, 4.188, 2.24], [-1.513, 2.878, 2.24], [-2.492, 1.439, 3.064], [-4.984, -2.878, 3.064], [0.0, 5.755, 3.064], [0.0, 2.878, 3.657], [-2.492, -1.439, 3.657], [-4.984, 2.878, 3.657], [-5.757, -1.557, 4.532], [-3.225, 0.128, 4.501], [-5.966, 1.44, 4.55], [-0.756, 7.042, 4.525], [-5.751, 4.443, 4.519], [-0.968, 1.455, 4.529], [-3.251, 2.739, 4.526], [-0.752, 4.438, 4.528], [-3.478, 5.774, 4.498], [-4.953, -0.003, 5.267], [-7.492, -4.328, 5.262], [-2.5, 4.332, 5.258], [-2.465, 1.425, 5.912], [-4.992, -2.842, 5.896], [-0.026, 5.74, 5.938], [-4.032, 4.329, 6.67], [-4.242, 1.27, 6.719], [-1.519, -0.032, 6.721], [-4.25, -1.318, 6.774], [-1.737, 3.007, 6.801], [-1.741, 5.636, 6.801], [-6.685, 2.99, 6.821], [-6.682, -2.999, 6.82], [-6.594, -0.001, 6.882], [-4.938, 2.849, 7.425], [-0.015, 2.83, 7.682], [-2.509, 7.18, 7.738], [-2.564, 4.286, 8.041], [-0.037, 0.039, 8.05], [-5.04, 0.001, 8.085], [-3.751, 3.025, 8.892], [-0.802, 1.594, 8.954], [-3.396, -0.18, 8.974], [-0.966, 7.346, 9.008], [-3.202, 5.777, 9.036], [-6.09, -1.234, 9.213], [-5.746, 1.429, 9.268], [-1.16, 4.111, 9.52], [-6.151, 4.246, 9.534], [-4.751, 2.816, 10.657], [-6.753, 0.285, 10.72], [-1.36, 2.276, 10.748], [-5.689, -2.699, 10.77], [-0.324, 7.741, 10.834], [-2.431, 5.325, 10.832], [-3.48, -0.248, 10.895], [-3.175, 1.639, 12.222], [-2.869, 3.458, 12.223], [-4.252, 4.683, 12.224], [-7.446, -3.318, 12.252], [-4.958, 1.002, 12.25], [-7.1, -1.499, 12.272], [-5.318, -0.829, 12.278], [-1.732, 0.366, 12.281], [-6.406, 2.18, 12.278], [-3.931, -2.088, 12.289], [-0.673, 5.909, 12.286], [-6.012, 4.054, 12.32], [-2.123, 7.132, 12.323], [-1.035, 4.058, 12.333], [-4.602, 2.827, 13.858], [-5.669, -2.705, 13.866], [-1.408, 2.207, 13.874], [-6.728, 0.353, 13.874], [-2.489, 5.299, 13.886], [-0.335, 7.765, 13.895], [-3.535, -0.225, 13.912], [-4.256, 4.686, 15.504], [-5.318, -0.863, 15.513], [-7.456, -3.329, 15.506], [-2.118, 7.149, 15.52], [-6.385, 2.216, 15.505], [-1.047, 4.067, 15.505], [-3.178, 1.609, 15.514], [-6.027, 4.073, 15.504], [-7.099, -1.484, 15.505], [-1.755, 0.37, 15.521], [-3.9, -2.093, 15.515], [-0.695, 5.917, 15.51], [-2.83, 3.45, 15.504], [-4.962, 0.995, 15.511], [-5.679, -2.711, 17.122], [-6.742, 0.369, 17.115], [-1.402, 2.222, 17.121], [-3.536, -0.239, 17.118], [-0.329, 7.769, 17.121], [-2.473, 5.296, 17.119], [-4.606, 2.837, 17.117], [-4.256, 4.686, 18.725], [-5.316, -0.858, 18.718], [-7.462, -3.324, 18.728], [-2.113, 7.151, 18.728], [-6.382, 2.219, 18.733], [-1.044, 4.069, 18.735], [-3.181, 1.61, 18.735], [-6.032, 4.073, 18.725], [-7.101, -1.47, 18.725], [-1.753, 0.372, 18.734], [-3.893, -2.097, 18.719], [-0.69, 5.921, 18.732], [-2.828, 3.452, 18.735], [-4.965, 0.989, 18.733]]}, "structure_relaxed_in_r2scan": {"lattice_angstrom": [[0.0, 8.633, 0.0], [-7.476, -4.317, 0.0], [0.859, 3.369, 36.274]], "species": ["Ta", "Ta", "Ta", "Ta", "Ta", "Ta", "Ta", "B", "B", "B", "B", "B", "B", "B", "B", "B", "B", "B", "B", "B", "B", "Ta", "Ta", "Ta", "Ta", "Ta", "Ta", "Ta", "O", "O", "O", "O", "O", "O", "O", "O", "O", "Ga", "Ga", "Ga", "Ga", "Ga", "Ga", "O", "O", "O", "O", "O", "O", "O", "O", "O", "Ga", "Ga", "Ga", "Ga", "Ga", "Ga", "O", "O", "O", "O", "O", "O", "O", "O", "O", "Ga", "Ga", "Ga", "Ga", "Ga", "Ga", "O", "O", "O", "O", "O", "O", "O", "O", "O", "Ga", "Ga", "Ga", "Ga", "Ga", "Ga", "O", "O", "O", "O", "O", "O", "O", "O", "O", "Ga", "Ga", "Ga", "Ga", "Ga", "Ga", "O", "O", "O", "O", "O", "O", "O", "O", "O", "Ga", "Ga", "Ga", "Ga", "Ga", "Ga", "O", "O", "O", "O", "O", "O", "O", "O", "O", "Ga", "Ga", "Ga", "Ga", "Ga", "Ga", "O", "O", "O", "O", "O", "O", "O", "O", "O", "Ga", "Ga", "Ga", "Ga", "Ga", "Ga", "O", "O", "O", "O", "O", "O", "O", "O", "O", "Ga", "Ga", "Ga", "Ga", "Ga", "Ga", "O", "O", "O", "O", "O", "O", "O", "O", "O", "Ta", "Ta", "Ta", "Ta", "Ta", "Ta", "Ta", "B", "B", "B", "B", "B", "B", "B", "B", "B", "B", "B", "B", "B", "B", "Ta", "Ta", "Ta", "Ta", "Ta", "Ta", "Ta", "B", "B", "B", "B", "B", "B", "B", "B", "B", "B", "B", "B", "B", "B", "Ta", "Ta", "Ta", "Ta", "Ta", "Ta", "Ta", "B", "B", "B", "B", "B", "B", "B", "B", "B", "B", "B", "B", "B", "B"], "cartesian_positions_angstrom": [[-6.542, 2.584, -16.098], [-4.427, 4.994, -16.077], [-3.371, 1.95, -16.073], [-1.194, 4.416, -16.033], [-0.127, 1.306, -16.039], [-5.488, -0.5, -16.038], [-2.264, -1.137, -16.018], [-1.55, 2.562, -14.522], [-4.785, 3.148, -14.494], [-4.041, -1.763, -14.51], [-2.97, 3.789, -14.487], [-5.134, 1.305, -14.442], [-2.624, 5.584, -14.483], [-6.154, 4.426, -14.442], [-6.951, 0.744, -14.429], [-7.233, -1.148, -14.415], [-0.844, 6.285, -14.427], [-5.825, -2.355, -14.406], [-0.512, 8.15, -14.386], [-3.703, 0.114, -14.391], [-1.949, 0.688, -14.389], [-6.533, 2.608, -13.104], [-3.331, 2.015, -13.046], [-4.351, 5.005, -13.058], [-5.473, -0.524, -12.984], [-0.162, 1.394, -12.967], [-1.204, 4.359, -12.911], [-2.347, -1.297, -12.884], [-4.23, -1.77, -11.728], [-1.624, 2.512, -11.683], [-1.64, 5.836, -11.422], [-6.981, -0.111, -11.422], [-4.113, 1.559, -11.227], [-4.331, 4.276, -11.184], [-6.544, 2.748, -11.146], [-6.744, -2.775, -11.165], [-1.993, -0.271, -11.132], [-0.019, 5.716, -10.304], [-5.04, -2.891, -10.283], [-2.504, 1.349, -10.268], [-4.977, 2.86, -9.999], [-7.454, -1.469, -9.947], [-2.436, 7.187, -9.727], [-0.791, 4.366, -9.073], [-5.741, -1.537, -9.028], [-3.444, 5.786, -9.007], [-0.984, 1.442, -9.008], [-3.262, 2.735, -8.988], [-5.965, 1.419, -8.964], [-0.748, 7.033, -8.914], [-5.717, 4.426, -8.917], [-3.26, 0.085, -8.887], [-2.494, 4.288, -8.191], [-7.458, -4.304, -8.166], [-5.008, 0.0, -8.143], [-7.448, 1.457, -7.514], [-4.99, 5.734, -7.516], [-2.51, 1.438, -7.513], [-1.727, 5.614, -6.753], [-6.508, -0.009, -6.733], [-1.735, 3.002, -6.736], [-6.729, -2.995, -6.734], [-1.508, -0.002, -6.729], [-3.986, 4.314, -6.732], [-4.241, -1.329, -6.722], [-6.713, 3.016, -6.703], [-4.238, 1.306, -6.701], [-0.008, 2.876, -5.898], [-2.492, -1.448, -5.907], [-4.979, 2.882, -5.895], [-4.983, -0.001, -5.299], [-7.48, -4.32, -5.31], [-2.489, 4.316, -5.321], [-3.246, -0.131, -4.485], [-0.757, 1.565, -4.485], [-3.468, 2.879, -4.485], [-5.74, 4.193, -4.486], [-3.247, 5.881, -4.49], [-5.965, -1.439, -4.484], [-0.758, 4.189, -4.489], [-5.743, 1.564, -4.477], [-0.981, 7.189, -4.488], [-2.492, 1.439, -3.657], [-4.984, -2.878, -3.657], [0.0, 5.755, -3.657], [0.0, 2.878, -3.064], [-2.492, -1.439, -3.064], [-4.984, 2.878, -3.064], [-6.72, 0.128, -2.24], [-1.736, 2.75, -2.24], [-6.498, -2.878, -2.24], [-1.736, 0.128, -2.24], [-4.228, -1.567, -2.24], [-1.513, 5.755, -2.24], [-4.228, 4.445, -2.24], [-6.72, 2.75, -2.24], [-4.005, 1.439, -2.24], [-4.984, 0.0, -1.417], [-7.476, -4.316, -1.417], [-2.492, 4.316, -1.417], [-2.492, 1.439, -0.823], [-4.984, 5.755, -0.823], [-7.476, 1.439, -0.823], [-0.757, 1.311, 0.0], [-5.741, -1.311, 0.0], [-0.979, 4.316, 0.0], [-3.249, 5.627, 0.0], [-0.757, 7.322, 0.0], [-3.471, 0.0, 0.0], [-5.741, 1.311, 0.0], [-3.249, 3.006, 0.0], [-5.963, 4.316, 0.0], [0.0, 2.878, 0.823], [-2.492, -1.439, 0.823], [-4.984, 2.878, 0.823], [-4.984, 0.0, 1.417], [-7.476, -4.316, 1.417], [-2.492, 4.316, 1.417], [-4.228, 1.567, 2.24], [-6.72, -0.128, 2.24], [-4.005, -1.439, 2.24], [-6.72, -2.75, 2.24], [-1.736, -0.128, 2.24], [-6.498, 2.878, 2.24], [-1.736, 5.884, 2.24], [-4.228, 4.188, 2.24], [-1.513, 2.878, 2.24], [-2.492, 1.439, 3.064], [-4.984, -2.878, 3.064], [0.0, 5.755, 3.064], [0.0, 2.878, 3.657], [-2.492, -1.439, 3.657], [-4.984, 2.878, 3.657], [-5.75, -1.562, 4.493], [-3.237, 0.131, 4.463], [-5.965, 1.429, 4.504], [-0.748, 7.049, 4.484], [-5.76, 4.447, 4.48], [-0.972, 1.45, 4.49], [-3.242, 2.747, 4.486], [-0.755, 4.441, 4.49], [-3.478, 5.761, 4.463], [-4.955, -0.011, 5.28], [-7.495, -4.325, 5.273], [-2.494, 4.332, 5.274], [-2.468, 1.431, 5.924], [-4.99, -2.855, 5.905], [-0.019, 5.744, 5.942], [-4.043, 4.306, 6.649], [-4.245, 1.284, 6.678], [-1.514, -0.029, 6.674], [-4.24, -1.319, 6.726], [-1.729, 3.012, 6.774], [-1.747, 5.632, 6.744], [-6.673, 2.996, 6.767], [-6.691, -2.99, 6.787], [-6.575, -0.005, 6.83], [-4.953, 2.825, 7.48], [-0.007, 2.845, 7.714], [-2.499, 7.179, 7.762], [-2.571, 4.289, 8.032], [-0.034, 0.05, 8.039], [-5.027, -0.009, 8.076], [-3.717, 3.024, 8.891], [-0.788, 1.576, 8.939], [-3.379, -0.155, 8.913], [-0.946, 7.342, 8.94], [-3.184, 5.785, 8.99], [-6.083, -1.217, 9.173], [-5.717, 1.44, 9.217], [-1.116, 4.104, 9.448], [-6.129, 4.208, 9.489], [-4.775, 2.869, 10.648], [-6.822, 0.352, 10.676], [-1.386, 2.302, 10.727], [-5.675, -2.729, 10.75], [-0.335, 7.712, 10.813], [-2.408, 5.326, 10.83], [-3.494, -0.254, 10.869], [-3.167, 1.621, 12.155], [-2.884, 3.482, 12.165], [-4.239, 4.709, 12.171], [-7.441, -3.319, 12.154], [-4.944, 1.005, 12.183], [-7.098, -1.492, 12.17], [-5.32, -0.802, 12.188], [-1.748, 0.352, 12.207], [-6.429, 2.184, 12.234], [-3.94, -2.094, 12.21], [-0.696, 5.919, 12.271], [-6.05, 4.065, 12.281], [-2.139, 7.135, 12.264], [-1.044, 4.064, 12.304], [-4.598, 2.842, 13.774], [-5.675, -2.699, 13.811], [-1.417, 2.202, 13.795], [-6.728, 0.359, 13.801], [-2.505, 5.328, 13.839], [-0.37, 7.773, 13.846], [-3.528, -0.253, 13.871], [-4.261, 4.695, 15.423], [-5.32, -0.855, 15.429], [-7.462, -3.318, 15.407], [-2.119, 7.153, 15.449], [-6.384, 2.224, 15.417], [-1.05, 4.079, 15.429], [-3.174, 1.609, 15.419], [-6.047, 4.069, 15.425], [-7.113, -1.488, 15.414], [-1.772, 0.366, 15.443], [-3.921, -2.094, 15.433], [-0.711, 5.918, 15.424], [-2.84, 3.449, 15.409], [-4.97, 0.994, 15.421], [-5.692, -2.711, 17.02], [-6.754, 0.37, 17.023], [-1.413, 2.224, 17.02], [-3.538, -0.242, 17.021], [-0.334, 7.77, 17.023], [-2.486, 5.301, 17.024], [-4.614, 2.839, 17.026], [-4.266, 4.696, 18.614], [-5.322, -0.856, 18.602], [-7.462, -3.312, 18.622], [-2.124, 7.157, 18.62], [-6.386, 2.227, 18.631], [-1.048, 4.081, 18.634], [-3.181, 1.608, 18.618], [-6.052, 4.081, 18.621], [-7.116, -1.47, 18.62], [-1.776, 0.371, 18.628], [-3.923, -2.099, 18.593], [-0.707, 5.922, 18.617], [-2.847, 3.457, 18.624], [-4.974, 0.989, 18.629]]}}], "notes_on_the_results": {"notes": ["in cell 3 the two interfaces together hold much more O than the semiconductor's formula gives, as the search could add and remove atoms; a real contact with less O to draw on could have another barrier", "at electron barriers under 0.27 eV the Fermi level is inside r²SCAN's own conduction band, whose electrons may hold the barrier up", "a negative interface energy may mean that the two crystals gain by reacting, or may come from where a free chemical potential was put in its range. The barrier is that of the arrangements found, and another search could give a different one", "the search could add or remove atoms at the chemical potentials given, as if from a reservoir, and the interface energy includes what that gained; had the two crystals been their only source, with pure elements left over, the same cells would give 1.99 J/m², or less if those elements reacted in turn"]}, "run_times": ["structure search with the learned potential PET-MAD, 4 runs (171 to 240 atoms): 955 to 1,302 s each on 16 vCPUs (AMD EPYC).", "r²SCAN relaxation in our DFT code, 3 runs (235 to 240 atoms): 374 to 525 s each on 16 vCPUs (AMD EPYC, Intel Xeon).", "r²SCAN single point in our DFT code (240 atoms): 1,143 s on 16 vCPUs (AMD EPYC).", "r²SCAN single point in our DFT code, 2 runs (235 atoms): 267 to 293 s each on 16 vCPUs (AMD EPYC)."]}